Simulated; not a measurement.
{"formula": "YbNp(PO4)2", "space_group": "C2", "property": "a calculation that gave no result", "of": {"calculation": "relaxation and ground state"}, "method": {"name": "r²SCAN+U (U = 1 eV on Np)", "program": "dft"}, "structure": {"left_out_as_possibly_compressed": true, "relaxed_in": null, "starting_structure": "a calculated one from the Alexandria database"}, "notes_on_the_results": {"notes": ["It was stopped before it finished."]}, "run_times": {"relaxation_and_ground_state": ["The learned potential PET-OMat, first guess at the structure, which DFT may not use (12 atoms): 8 s on 4 vCPUs (AMD EPYC).", "r²SCAN+U single point, 5 runs (12 atoms, spin-polarised): from 1.7 min (60 k-points) to 5.8 min (64 k-points) on 4 vCPUs, summing to 21 min.", "r²SCAN+U single point, 15 runs (spin-polarised): from 1.8 min (24 atoms, 64 k-points, light settings) to 20 min (48 atoms, 32 k-points, light settings) on 16 vCPUs, summing to 1.8 h.", "r²SCAN+U search for the lowest filling of the orbitals, 2 runs (12 atoms, 18 k-points, spin-polarised, light settings): 2.2 to 4.1 min each on 4 vCPUs.", "r²SCAN+U relaxation, 3 runs (12 atoms, spin-polarised): from 2.2 min (96 k-points, 7 steps) to 3.9 min (288 k-points, 8 steps) on 16 vCPUs, summing to 8.9 min.", "r²SCAN+U relaxation (24 atoms, 128 k-points, spin-polarised, 9 steps): 36 min on 32 vCPUs (AMD EPYC).", "r²SCAN+U single point, with its SCF unconverged (12 atoms, 60 k-points, spin-polarised): 3.9 min on 4 vCPUs (Intel Xeon).", "r²SCAN+U single point, with its SCF unconverged, 4 runs (spin-polarised): from 2.5 min (24 atoms, 64 k-points, light settings) to 18 min (24 atoms, 360 k-points) on 16 vCPUs, summing to 43 min.", "r²SCAN+U relaxation, with its SCF unconverged (24 atoms, 128 k-points, spin-polarised): 2.8 min on 16 vCPUs (AMD EPYC).", "r²SCAN+U single point, unfinished (24 atoms, 360 k-points, spin-polarised): 5.0 h on 32 vCPUs (Intel Xeon).", "Together these used 224 vCPU-hours."]}}